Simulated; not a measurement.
{"reaction": "[Co(NH₃)₄(H₂O)₂]³⁺ + NH₃ ⇌ [Co(NH₃)₅(H₂O)]³⁺ + H₂O", "what": "Binding of NH₃, to give Co(III) with 5 × ammonia, at a net charge of +3", "ligand": {"name": "ammonia", "as_a_neutral_molecule": "NH₃", "SMILES_without_its_movable_protons,_and_with_its_donors_numbered": "[NH3:1]"}, "about": "An equilibrium in water at 25 °C and infinite dilution, of the sort that decides what wet etches, cleans and polishes dissolve and keep in solution. A complex here has one central atom, and is given in its lowest form found, with whatever number of bound waters that has. Ions and ligands are crossed to fill series, so many of these species would really precipitate, polymerise or react further, or form too slowly to be seen, and none of that is considered.", "series": ["Binding of NH₃, to give M(III) with 5 × ammonia, at a net charge of +3", "Binding of L, with a charge of 0, to give Co(III) with 5 × L, at a net charge of +3", "Binding of NH₃, to give Co(III) with n × ammonia, at a net charge of +3"], "method": {"solvent": "There are two models of the water, both inside a continuum. The fuller one gives each solute 12 explicit outer waters, beyond any that are bound to its centre. The other has no outer waters. The continuum has no hydrogen bonds, and hydrates small or highly charged ions too weakly, so without outer waters a reaction that neutralises charge is often too favourable by many powers of ten.", "structures": "The learned potential OrbMol-v2, with a cheap continuum and corrections from DFT, searched the number of bound waters, the donors, the protons' places, the shape and the conformation. The lowest forms were then relaxed in B3LYP-D4 by PySCF, in C-PCM water with SMD's radii, with def2-SVP on H to F, def2-TZVP on heavier atoms (less the main groups' f functions), and diffuse functions on N, chalcogens and halogens. They were ranked by their free energy in ωB97M-V, the main method, less 8 kJ/mol for each bound water, which is our estimate of its gain from outer waters. The lowest was given outer waters, as were any close second and any likely form with one or two more bound waters, which may last only among outer ones. The lowest of those was then taken, by that method and the potential's vibrations, or by DFT's own where those were in doubt. It's used in every method. The model with no outer waters uses the form from which that cluster was begun, which needn't be its own lowest. Except under its clusters, a species is described below as it is with no outer waters.", "outer_waters": "The learned potential searched about 250 arrangements of the outer waters on that form, and B3LYP-D4 relaxed the whole of the likeliest cluster in which the solute keeps its protons and ligands. Its vibrations are from one-sided differences of DFT's forces, less the potential's estimate of their anharmonic error. A solute X has the chemical potential of X(H₂O)₁₂, less that of (H₂O)₁₂ at a twelfth of the liquid's concentration. One minimum so stands for the liquid's many arrangements. Bound waters may come off as it relaxes, which leaves more than 12 outer ones, and those further ones are subtracted at water's own chemical potential. The solute's conformation isn't searched again among the waters, so it may keep an inner hydrogen bond that they would really open. A free ligand, or an ion with only water's ligands, usually has the mean of two or three independent searches. Any CCSD(T) value with outer waters is ωB97M-V's, plus what CCSD(T) changes in the reaction without them, in which each proton is for this counted as H₃O⁺ less H₂O. There is none if a species has another form among the waters.", "free_energies": "All methods share the terms for nuclear motion: a rigid rotor with B3LYP-D4's unscaled harmonic vibrations, from differences of its forces, with Grimme's free-rotor entropy for modes under about 100 cm⁻¹. Small imaginary wavenumbers, which waters' nearly free turns often give, count as real. The terms include the spin's multiplicity and the symmetry number, which for a complex and its clusters is that of its donors on the nearest ideal polyhedron, halved if it's chiral and its ligand isn't. A linear complex has the whole molecule's, if that is larger. Other forms, conformers and orbital degeneracy aren't counted. Solutes are at 1 mol/L, and water is the pure liquid.", "stand_ins": "So it searched again, with a closed-shell element standing in for the centre, for the forms of [Co(NH₃)₄(H₂O)₂]³⁺, and for the forms of [Co(NH₃)₅(H₂O)]³⁺. DFT relaxed both results with the real element, and the second was taken if it was clearly lower or a new form.", "energies": "Final energies are single points by PySCF, in the def2-TZVPD basis with density fitting, in SMD's continuum of water at 25 °C, with SMD18's radii for Br and I and at least 2 Å for each metal. Elements past Kr have def2's scalar-relativistic core potentials, and there is no other relativity, no spin–orbit coupling and no counterpoise correction. The second continuum is C-PCM, with 1.2 times the van der Waals radii (1.32 Å for H, and at least 2.4 Å for metals) and no surface tensions. The values in a vacuum are on the same structures. There most ions with two or more negative charges don't bind their last electrons, which only the basis holds in. CCSD(T) is a composite estimate of its basis limit in a vacuum, with ωB97M-V's solvation energy added: Hartree–Fock in quadruple zeta, MP2's correlation extrapolated from triple and quadruple zeta (both by PySCF), and Psi4's DLPNO-CCSD(T) less its local MP2 in triple zeta, with its normal cut-offs, but for a tight one on pairs and looser ones on triples. The bases are jun-cc-pV(n+d)Z for H, B to F and Al to Cl, cc-pwCVnZ for the d block, and aug-cc-pwCVnZ less its highest diffuse shell for the heavier p block, with core potentials from Cu on. The d block's outer cores and the heavier p block's d shells are correlated, and other cores are frozen. On 14 small reactions of ours, the local approximation was 0.014 eV (0.6% of their mean size) from canonical CCSD(T) on average, and at most 0.04 eV (3%), and bound every complex a little too weakly.", "water": "With outer waters, a water molecule's chemical potential is the step from (H₂O)₁₂ to (H₂O)₁₃, by the means of about 16 searches of each. Without them, it's that of one molecule in the continuum, at 55.34 mol/L.", "properties": "Charges, spins and Wiberg's bond orders are of ωB97M-V's orbitals in SMD, in intrinsic atomic orbitals that are built on the free atoms' Hartree–Fock orbitals. The frontier levels are that calculation's too, where the lowest empty one is often a diffuse state, and the dipole is about the centre of mass.", "tests": "Of 464 species that were searched again with twice the starts, 13 came out over 14 kJ/mol lower with outer waters, which is 2.5 powers of ten in a constant, and 13 as much higher. The largest fall was 25 kJ/mol. Of 925 searches of outer waters on ions that had several, 1 ended over 25 kJ/mol above their middle one, or the lower of two. Such a stray is left out, but wouldn't be noticed in a complex with a ligand, which nearly always has only one. In 189 reactions with no outer waters, ωB97M-V/def2-QZVPPD was 2.9 kJ/mol from the main method on average (4.2% of their free energies' mean size). In 189 reactions with no outer waters, ωB97M-V by Psi4 was 0.9 kJ/mol from the main method on average (1.3% of their free energies' mean size).", "runs": "The runs below include those on rival forms, whose warnings needn't apply to the forms that are used."}, "results": [{"model": "with 12 outer waters", "equation": "[Co(NH₃)₄(H₂O)₂]³⁺ + NH₃ ⇌ [Co(NH₃)₅(H₂O)]³⁺ + H₂O", "known_error": "Against 553 binding constants that were measured, or follow from measured constants, ωB97M-V's values with 12 outer waters were 2.5 powers of ten off on average (50% of their mean size), with a mean error of +1.8. The other methods' average misses were: PBE0-D3(BJ) 3.3, r²SCAN-D4 2.9, CCSD(T) 2.5 (on 131). Between like-charged cases that differ only in the ion or the ligand, the 2741 changes were off by 67% of their measured mean size, and 92% of the 1754 of a power of ten or more had the right sign. Within one oxidation state, the 2708 changes were off by 67% of their measured mean size, and 92% of the 1736 of a power of ten or more had the right sign. The check of ωB97M-V, whose marks were 2 powers of ten, 50% and 85%, was missed. For the 270 with a ligand that we class, like this one, as binding by one donor, the mean error was +0.3, with a standard deviation of 1.9. For the 2 with this ion, the mean error was +4.0. For the 23 with this ligand, the mean error was +1.3, with a standard deviation of 1.1. Too few have this case's charges to give an error for those.", "scatter": "Independent searches of one solute's outer waters scatter by about 6 kJ/mol, which here is a standard deviation of about 1.5 in the value.", "log₁₀ K of binding": {"ωB97M-V": 5.8, "PBE0-D3(BJ)": 4.8, "r²SCAN-D4": 4.0, "CCSD(T)": 6.1}, "agreement": "The 4 methods agree in sign, and span 2.1, or 36% of ωB97M-V's value. They share the structures and the model of the water, whose errors aren't in that spread."}, {"model": "with no outer waters", "equation": "[Co(NH₃)₄(H₂O)₂]³⁺ + NH₃ ⇌ [Co(NH₃)₅(H₂O)]³⁺ + H₂O", "known_error": "Against 553 binding constants that were measured, or follow from measured constants, ωB97M-V's values with no outer waters were 9.3 powers of ten off on average (185% of their mean size), with a mean error of +9.3. The other methods' average misses were: PBE0-D3(BJ) 10.0, r²SCAN-D4 10.1, LC-ωPBE-D3(BJ) 10.4, CCSD(T) 9.1 (on 188). Between like-charged cases that differ only in the ion or the ligand, the 2741 changes were off by 121% of their measured mean size, and 93% of the 1754 of a power of ten or more had the right sign. Within one oxidation state, the 2708 changes were off by 120% of their measured mean size, and 93% of the 1736 of a power of ten or more had the right sign. The check of ωB97M-V, whose marks were 2 powers of ten, 50% and 85%, was missed. For the 270 with a ligand that we class, like this one, as binding by one donor, the mean error was +6.9, with a standard deviation of 5.1. For the 2 with this ion, the mean error was +27.5. For the 23 with this ligand, the mean error was +3.0, with a standard deviation of 1.5. Too few have this case's charges to give an error for those.", "log₁₀ K of binding": {"ωB97M-V": 8.6, "PBE0-D3(BJ)": 9.6, "r²SCAN-D4": 9.0, "LC-ωPBE-D3(BJ)": 10.0, "CCSD(T)": 9.0}, "agreement": "The 5 methods agree in sign, and span 1.4, or 16% of ωB97M-V's value. They share the structures and the model of the water, whose errors aren't in that spread.", "in_another_continuum": {"ωB97M-V in C-PCM": 9.3}}], "free_energy's_parts_kJ_per_mol": {"ωB97M-V energy in a vacuum": -76.7, "ωB97M-V SMD solvation": 13.6, "B3LYP-D4 nuclear motion, with spin and symmetry": 13.9, "total with no outer waters": -49.3, "ωB97M-V change to the model with outer waters": 16.4, "total with 12 outer waters": -32.9}, "species": [{"species": "[Co(NH₃)₄(H₂O)₂]³⁺", "spin": "singlet", "spins_tried": ["singlet", "quintet"], "coordination_number": 6, "shape": "octahedral", "opposite_each_other": ["H₂O and NH₃", "H₂O and NH₃", "NH₃ and NH₃"], "bonds_to_the_centre": [{"donor": "NH₃", "B3LYP-D4_lengths_Å": [1.931, 1.932, 1.962, 1.965], "ωB97M-V_bond_orders": [0.49, 0.49, 0.41, 0.41]}, {"donor": "H₂O", "B3LYP-D4_lengths_Å": [1.981, 1.981], "ωB97M-V_bond_orders": [0.27, 0.27]}], "ωB97M-V_charges_e": {"Co": 1.36, "NH₃, on average": 0.32, "H₂O, on average": 0.19}, "most_positive_proton": {"on": "O", "ωB97M-V_charge_e": 0.45, "B3LYP-D4_bond_length_Å": 0.973}, "ωB97M-V_levels_eV": {"highest filled": -12.53, "lowest empty": -0.466}, "ωB97M-V_dipole_D": 3.52, "ωB97M-V_SMD_solvation_energy_kJ_per_mol": -1903.4, "CCSD_T1_diagnostic": 0.0272, "B3LYP-D4_zero_point_energy_kJ_per_mol": 558.8, "symmetry_number": 2, "searched": {"relaxations by the learned potential": 1320, "constitutions ranked by DFT": 27, "forms that DFT began to relax": 37}, "its_clusters_with_outer_waters": [{"hydrogen_bonds_given_to_the_outer_waters": 9, "hydrogen_bonds_taken_from_them": 0, "ωB97M-V_charge_on_them_e": 0.55, "B3LYP-D4_bonds_to_the_centre_Å": {"NH₃": [1.939, 1.939, 1.965, 1.974], "H₂O": [1.96, 1.967]}, "ωB97M-V_chemical_potential_less_that_with_no_outer_waters_kJ_per_mol": -37.0}]}, {"species": "NH₃", "spin": "singlet", "most_positive_proton": {"on": "N", "ωB97M-V_charge_e": 0.304, "B3LYP-D4_bond_length_Å": 1.023}, "ωB97M-V_most_negative_donor's_charge_e": -0.91, "ωB97M-V_levels_eV": {"highest filled": -10.225, "lowest empty": 1.528}, "ωB97M-V_dipole_D": 2.06, "ωB97M-V_SMD_solvation_energy_kJ_per_mol": -13.8, "CCSD_T1_diagnostic": 0.0081, "B3LYP-D4_zero_point_energy_kJ_per_mol": 88.7, "symmetry_number": 3, "searched": {"relaxations by the learned potential": 88, "constitutions ranked by DFT": 1, "forms that DFT began to relax": 1}, "its_clusters_with_outer_waters": [{"hydrogen_bonds_given_to_the_outer_waters": 0, "hydrogen_bonds_taken_from_them": 1, "ωB97M-V_charge_on_them_e": -0.11, "ωB97M-V_chemical_potential_less_that_with_no_outer_waters_kJ_per_mol": 13.4}, {"hydrogen_bonds_given_to_the_outer_waters": 0, "hydrogen_bonds_taken_from_them": 1, "ωB97M-V_charge_on_them_e": -0.12, "ωB97M-V_chemical_potential_less_that_with_no_outer_waters_kJ_per_mol": 7.4}, {"hydrogen_bonds_given_to_the_outer_waters": 1, "hydrogen_bonds_taken_from_them": 1, "ωB97M-V_charge_on_them_e": -0.1, "ωB97M-V_chemical_potential_less_that_with_no_outer_waters_kJ_per_mol": 12.0}]}, {"species": "[Co(NH₃)₅(H₂O)]³⁺", "spin": "singlet", "spins_tried": ["singlet", "quintet"], "coordination_number": 6, "shape": "octahedral", "opposite_each_other": ["H₂O and NH₃", "NH₃ and NH₃", "NH₃ and NH₃"], "bonds_to_the_centre": [{"donor": "NH₃", "B3LYP-D4_lengths_Å": [1.938, 1.967, 1.968, 1.969, 1.971], "ωB97M-V_bond_orders": [0.48, 0.41, 0.41, 0.4, 0.4]}, {"donor": "H₂O", "B3LYP-D4_lengths_Å": [1.992], "ωB97M-V_bond_orders": [0.26]}], "ωB97M-V_charges_e": {"Co": 1.34, "NH₃, on average": 0.3, "H₂O": 0.18}, "most_positive_proton": {"on": "O", "ωB97M-V_charge_e": 0.448, "B3LYP-D4_bond_length_Å": 0.973}, "ωB97M-V_levels_eV": {"highest filled": -12.414, "lowest empty": -0.218}, "ωB97M-V_dipole_D": 1.96, "ωB97M-V_SMD_solvation_energy_kJ_per_mol": -1872.8, "CCSD_T1_diagnostic": 0.0268, "B3LYP-D4_zero_point_energy_kJ_per_mol": 595.0, "symmetry_number": 4, "searched": {"relaxations by the learned potential": 1320, "constitutions ranked by DFT": 23, "forms that DFT began to relax": 28}, "B3LYP-D4_harmonic_wavenumbers_cm⁻¹": "22 69 82 92 114 141 213 230 237 269 282 293 300 311 329 388 436 472 485 489 507 589 727 728 743 780 799 804 824 828 829 838 854 1304 1322 1339 1341 1367 1580 1583 1585 1588 1591 1594 1600 1602 1606 1620 1645 3434 3435 3436 3436 3440 3534 3535 3537 3540 3542 3542 3542 3545 3545 3546 3722 3788", "B3LYP-D4_atoms_Å": "Co 0.000 0.000 0.000; N -1.948 -0.083 0.279; H -2.319 -0.975 -0.065; H -2.449 0.653 -0.229; H -2.235 -0.006 1.259; N 1.939 0.006 -0.359; H 2.243 0.837 -0.877; H 2.209 -0.801 -0.933; H 2.515 -0.037 0.487; N -0.068 1.935 -0.085; H 0.809 2.363 0.229; H -0.247 2.289 -1.031; H -0.807 2.315 0.516; N -0.319 -0.153 -1.935; H 0.431 0.252 -2.505; H -0.390 -1.143 -2.192; H -1.188 0.298 -2.240; N 0.330 0.138 1.935; H 0.450 -0.792 2.348; H 1.176 0.672 2.159; H -0.436 0.591 2.444; O 0.031 -1.990 0.084; H -0.501 -2.403 0.787; H 0.905 -2.414 0.146", "its_clusters_with_outer_waters": [{"hydrogen_bonds_given_to_the_outer_waters": 13, "hydrogen_bonds_taken_from_them": 0, "ωB97M-V_charge_on_them_e": 0.47, "B3LYP-D4_bonds_to_the_centre_Å": {"NH₃": [1.943, 1.965, 1.973, 1.973, 1.974], "H₂O": [1.977]}, "ωB97M-V_chemical_potential_less_that_with_no_outer_waters_kJ_per_mol": -18.7}], "the_first_cluster's_B3LYP-D4_atoms_Å": "Co 0.000 0.000 0.000; N -1.955 -0.152 0.219; H -2.295 -1.048 -0.137; H -2.436 0.582 -0.312; H -2.293 -0.069 1.185; N 1.947 0.171 -0.271; H 2.153 0.850 -1.013; H 2.384 -0.721 -0.526; H 2.407 0.521 0.578; N -0.004 1.860 0.561; H 0.780 2.026 1.205; H 0.109 2.506 -0.226; H -0.872 2.139 1.042; N -0.324 0.492 -1.874; H 0.474 0.975 -2.304; H -0.517 -0.353 -2.417; H -1.130 1.118 -1.972; N 0.258 -0.551 1.878; H -0.134 -1.485 2.022; H 1.240 -0.590 2.160; H -0.214 0.072 2.539; O 0.022 -1.895 -0.562; H -0.453 -2.483 0.093; H 0.928 -2.280 -0.680; O -3.845 -3.096 0.048; H -4.369 -2.349 0.377; H -3.797 -2.956 -0.911; O 2.552 -2.754 -0.902; H 2.741 -3.175 -1.755; H 2.889 -3.372 -0.233; O -2.680 2.578 -1.102; H -2.793 2.720 -0.129; H -3.518 2.848 -1.505; O -0.692 -5.834 1.671; H -0.049 -6.162 1.022; H -0.274 -5.996 2.531; O -0.389 3.910 -1.893; H -1.251 3.497 -1.642; H -0.366 4.760 -1.430; O 2.510 1.816 2.206; H 3.163 2.532 2.172; H 2.480 1.556 3.140; O -1.395 -3.210 1.275; H -2.278 -3.223 0.831; H -1.141 -4.155 1.412; O 1.927 2.441 -2.305; H 2.307 2.648 -3.171; H 1.156 3.046 -2.203; O -3.340 0.322 2.949; H -2.939 -0.534 3.249; H -4.286 0.136 2.853; O -2.628 2.702 1.633; H -2.913 1.927 2.162; H -2.777 3.498 2.191; O -2.281 -2.089 3.669; H -1.929 -2.527 2.858; H -1.522 -2.023 4.269; O -3.055 4.963 3.178; H -3.180 5.761 2.640; H -2.302 5.175 3.752"}], "run_times": ["a search by a learned potential (OrbMol-v2, with a cheap continuum), with single points by B3LYP-D4 in C-PCM water in PySCF, 6 runs (23 to 27 atoms): 142 to 371 s each on 16 vCPUs (AMD EPYC, Intel Xeon).", "relaxation of the likeliest forms by B3LYP-D4 in C-PCM water, in PySCF, 10 runs (23 to 27 atoms): 256 to 2,358 s each on 8 vCPUs (AMD EPYC, Intel Xeon).", "a search by a learned potential (OrbMol-v2, with a cheap continuum), with single points and forces by B3LYP-D4 in C-PCM water in PySCF, 4 runs (23 to 27 atoms): 157 to 552 s each on 16 vCPUs (AMD EPYC, Intel Xeon).", "a search by a learned potential (OrbMol-v2, with a cheap continuum and a closed-shell stand-in for the centre), with single points and forces by B3LYP-D4 in C-PCM water in PySCF, 2 runs (23 to 24 atoms): 269 to 314 s each on 16 vCPUs (AMD EPYC, Intel Xeon).", "a search by a learned potential (OrbMol-v2, with a cheap continuum), with single points by B3LYP-D4 in C-PCM water in PySCF, 2 runs (3 to 4 atoms): 18 to 19 s each on 8 vCPUs (AMD EPYC, Intel Xeon).", "relaxation of the likeliest forms by B3LYP-D4 in C-PCM water, in PySCF, 2 runs (3 to 4 atoms): 17 to 23 s each on 4 vCPUs (AMD EPYC).", "vibrations by B3LYP-D4 in C-PCM water, in PySCF, 2 runs (3 to 4 atoms): 5 to 7 s each on 4 vCPUs (AMD EPYC).", "def2-TZVPD single points in PySCF, in four functionals in SMD water, and in ωB97M-V also in C-PCM and a vacuum, 15 runs (3 to 24 atoms): 11 to 759 s each on 4 vCPUs (AMD EPYC, Intel Xeon).", "vibrations by B3LYP-D4 in C-PCM water, in PySCF, 2 runs (23 to 24 atoms): 482 to 493 s each on 16 vCPUs (AMD EPYC).", "a search of outer waters by a learned potential (OrbMol-v2, with a cheap continuum), 5 runs (40 to 60 atoms): 514 to 1,829 s each on 32 vCPUs (AMD EPYC).", "relaxation with outer waters by B3LYP-D4 in C-PCM water, in PySCF, 5 runs (40 to 60 atoms): 252 to 1,938 s each on 16 vCPUs (AMD EPYC, Intel Xeon).", "vibrations with outer waters by B3LYP-D4 in C-PCM water, in PySCF, 8 runs (40 to 60 atoms): 763 to 2,859 s each on 32 vCPUs (AMD EPYC).", "def2-TZVPD single points in PySCF, in three functionals in SMD water, 2 runs (59 to 60 atoms): 1,374 to 1,597 s each on 16 vCPUs (AMD EPYC).", "def2-TZVPD single points in PySCF, in three functionals in SMD water, 3 runs (40 atoms): 663 to 699 s each on 8 vCPUs (AMD EPYC)."]}